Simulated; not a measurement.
{"formula": "Hf3Ni3As4", "space_group": "I-43d", "property": "electric field gradients and quadrupole couplings", "method": {"name": "r²SCAN", "program": "our DFT code", "known_error": "In our tests on 74 crystals, 83 quadrupole couplings of various elements lay typically 10% from the measured ones, and within 25% four times in five, though small ones can be far off."}, "notes": ["The gradients are for atoms at rest. Vzz is the tensor's principal value of largest size. A coupling is the size of eQVzz/h, for the isotope's tabulated quadrupole moment Q (Stone, IAEA, INDC(NDS)-0833, 2021).", "Spin–orbit coupling is left out, which can move the gradients at and beside Hf. In our tests it moved some heavy elements' by next to nothing, and Bi's in Bi₂Se₃ by over half.", "The gradient at Ni is less sure than the known error says. In our repeats of gradients over 0.3 × 10²¹ V/m² that passed our other checks, our DFT code's and VASP's sizes differed by over a quarter at 17 of 48 sites of Ni and 12 of 44 of Ir, against 4% of all others."], "values": {"sites": {"Hf": {"Vzz_1e21_V_per_m2": 14.2, "asymmetry": 0.0, "isotope": "177Hf", "quadrupole_coupling_size_MHz": 1154, "highest_NQR_line_MHz": 247}, "Ni": {"Vzz_1e21_V_per_m2": 1.18, "asymmetry": 0.0, "isotope": "61Ni", "quadrupole_coupling_size_MHz": 4.62, "highest_NQR_line_MHz": 2.31}, "As": {"Vzz_1e21_V_per_m2": -8.61, "asymmetry": 0.0, "Vzz_axis": "along ⟨111⟩", "isotope": "75As", "quadrupole_coupling_size_MHz": 64.8, "highest_NQR_line_MHz": 32.4}}}, "structure": {"cell": {"a": 8.585}, "sites": [["Hf", "12a", 0.375, 0, 0.25], ["Ni", "12b", 0.875, 0, 0.25], ["As", "16c", 0.0802, 0.0802, 0.0802]], "relaxed_in": "r²SCAN", "starting_structure": "a calculated one from the Alexandria database"}, "ground_state": {"method": "r²SCAN", "program": "our DFT code", "energy_above_hull_meV_per_atom": 0, "magnetic_order": "none"}, "notes_on_the_results": {"notes": ["Among the atoms of As, Vzz lies along 4 different directions.", "By Löwdin's projections, As's p orbital along the axis of Vzz holds 1.37 electrons, and the two across it 1.25 each on average. These counts move charge from anions to cations, so they compare only between sites with like neighbours, and to about 0.03 electron. In our tests an imbalance of under 0.2 electron followed the gradient poorly.", "The remaining notes are on the crystal's structure and ground state.", "At its size, the gap in r²SCAN is typically 20 to 40% too narrow, by our tests, and can be under half the real one."]}, "run_times": {"this_property": ["Our DFT code, r²SCAN single point with electric field gradients (20 atoms, 5×5×5 k-mesh): 29 s on 4 vCPUs (AMD EPYC).", "Our DFT code, r²SCAN single point (20 atoms, 5×5×5 k-mesh): 42 s on 4 vCPUs (AMD EPYC).", "Together these used 4.7 vCPU-minutes."]}}